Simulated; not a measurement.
{"formula": "KNaTeF6", "space_group": "P312", "property": "Bader charges", "method": {"name": "r²SCAN, with Bader's analysis of the density", "program": "our DFT code", "known_error": "In our tests on over 100 crystals, our DFT code's and VASP's mean charges of an element differed by 0.01 e in the median, and by about 0.3 e at most, in perchlorates, where our DFT code's match a calculation with all the electrons."}, "notes": ["A Bader charge is not an oxidation state: in a salt it's usually smaller, and in an alloy it also counts how the atoms share the space.", "Our own script averages the atoms' charges, and gives any maximum of the density on a bond between two like atoms of a non-metal or metalloid to those atoms.", "The values leave out spin–orbit coupling.", "The remaining notes are on the crystal's structure and ground state.", "The gap of a halide in r²SCAN is typically 25 to 35% too narrow, by our tests.", "With spin–orbit coupling a gap in r²SCAN is usually too narrow, so it needn't be nearer the real one than the gap without."], "structure": {"cell": {"a": 5.898, "c": 5.419}, "sites": [["K", "1a", 0, 0, 0], ["Na", "1d", "1/3", "2/3", 0.5], ["Te", "1f", "2/3", "1/3", 0.5], ["F", "6l", 0.381, 0.0277, 0.7097]], "relaxed_in": "r²SCAN", "starting_structure": "a calculated one from the Alexandria database"}, "values": {"mean_charges_e": {"K": 0.92, "Na": 0.91, "Te": 2.74, "F": -0.76}, "mean_basin_volumes_Å3": {"K": 21.0, "Na": 8.3, "Te": 13.4, "F": 18.7}}, "ground_state": {"method": "r²SCAN", "program": "our DFT code", "energy_above_hull_meV_per_atom": 97, "magnetic_order": "none"}, "notes_on_the_results": {"notes": ["The basins leave out 5% of the cell, where the density is under 0.001 electrons per bohr³."]}, "run_times": {"this_property": ["Our DFT code, r²SCAN single point with Bader charges (9 atoms, 7×7×7 k-mesh): 12 s on 4 vCPUs (Intel Xeon)."]}}